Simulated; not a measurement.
{"formula": "Al2SnO4", "space_group": "Ama2", "property": "effective masses", "method": {"name": "r²SCAN without spin–orbit coupling or phonons, as the bare bands' conductivity masses, averaged over each edge's carriers at 300 K", "program": "The DFT code and BoltzTraP2 26.3.1", "known_error": "In our tests against HSE06 with spin–orbit coupling, r²SCAN's mean masses were 8% off for the electrons of 12 semiconductors and 13% off for the holes of nine, which were mostly too light."}, "notes": ["A carrier's mass is the harmonic mean over directions.", "The distance to the next band is the least at one k-point, among the states within 0.1 eV of the edge.", "Coordinates of k are in the reciprocal axes of the conventional cell.", "The remaining notes are on the crystal's structure and ground state.", "The gap in r²SCAN is typically 20 to 30% too narrow, by our tests."], "structure": {"cell": {"a": 8.311, "b": 9.404, "c": 5.036}, "sites": [["Al", "8c", 0.0533, 0.1704, 0], ["Sn", "4b", 0.25, 0.051, 0.4803], ["O", "4a", 0, 0, 0.0947], ["O", "4b", 0.25, 0.1839, 0.1405], ["O", "8c", 0.0666, 0.1977, 0.6534]], "relaxed_in": "r²SCAN", "starting_structure": "a calculated one, made by putting other elements into a structure from the Materials Project or the Crystallography Open Database and relaxing it with the learned potential PET-OMat"}, "values": {"electron_mass_mₑ": 0.91, "electron_masses_by_direction_mₑ": {"along c": 0.7, "along a": 0.79, "along b": 1.7}, "electron_density_of_states_mass_mₑ": 1.7, "effective_density_of_conduction_states_at_300_K_per_cm3": 5.5e+19, "conduction_bottom_at": "Γ", "distance_to_the_next_conduction_band_eV": 0.85, "hole_mass_mₑ": 2.8, "hole_masses_by_direction_mₑ": {"along c": 2.0, "along b": 2.5, "along a": 5.6}, "hole_density_of_states_mass_mₑ": 5.5, "effective_density_of_valence_states_at_300_K_per_cm3": 3.2e+20, "valence_top_at": "zone-boundary point k = (0, 0.5, 0.5)", "distance_to_the_next_valence_band_eV": 0.04}, "ground_state": {"method": "r²SCAN", "program": "dft", "energy_above_hull_meV_per_atom": 82, "magnetic_order": "none"}, "run_times": {"this_property": ["r²SCAN single point with band energies (14 atoms, 48 k-points, bands at 63 k-points): 20 s on 4 vCPUs (AMD EPYC).", "r²SCAN single point with band energies, 4 runs (14 atoms, 48 k-points): from 17 s (bands at 256 k-points) to 18 s (bands at 320 k-points) on 16 vCPUs (AMD EPYC), summing to 70 s.", "BoltzTraP2, band interpolation and Boltzmann transport (14 atoms, 3 bands, 570 irreducible k-points): 6 s on 4 vCPUs (AMD EPYC).", "Together these used 20 vCPU-minutes."]}}